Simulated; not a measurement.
{"formula": "CsPaH2Cl8", "space_group": "P-1", "property": "refractive index and optical absorption", "method": {"name": "r²SCAN+rVV10 by independent particles, moved to HSE06's gap, without excitons, local fields, phonons or spin–orbit coupling", "program": "dft", "known_error": "In our tests on 54 crystals with direct gaps over 1.2 eV, it missed the refractive index measured below the gap by 3% on average, while Abbe numbers were about a quarter too high, and absorption near the edge was often only half the measured."}, "notes": ["If p, d or f levels of Pa form a band edge, spin–orbit coupling mixes them, which can brighten a weak or forbidden transition, though not one that parity forbids. r²SCAN+rVV10 misplaces the f levels of Pa, so the transitions from or to them are unreliable.", "The onsets share the error of HSE06's gap. In our three tests on gaps that end in an empty f level, HSE06 without spin–orbit coupling lay 0 to 1.1 eV above the measured optical gap.", "Coordinates of k are in the reciprocal axes of the conventional cell.", "The remaining notes are on the crystal's structure and ground state.", "Few compounds of Pa have been made, so a missing competing phase is likelier than usual.", "Where empty 5f levels set the gap, that in r²SCAN+rVV10 can be far narrower than a hybrid functional's, and we haven't tested it against measurement.", "With spin–orbit coupling a gap in r²SCAN+rVV10 is usually too narrow, so it needn't be nearer the real one than the gap without."], "caution": "Some of these results are doubtful; see the notes after them.", "values": {"refractive_index_at_long_wavelengths": 1.74, "electronic_permittivity": 3.04, "refractive_index_at_589_nm": 1.78, "refractive_index_at_589_nm_by_polarisation": {"at 25° from a": 1.76, "at 23° from b": 1.77, "at 29° from c": 1.81}, "birefringence_at_long_wavelengths": 0.052, "birefringence_at_589_nm": 0.055, "abbe_number": 29, "onset_of_direct_absorption_at_1_per_μm_eV": 4.52, "onset_above_band_gap_eV": 0.27, "onset_of_direct_absorption_at_10_per_μm_eV": 4.61, "direct_absorption_at_589_nm_per_μm": 0, "efficiency_of_an_ideal_solar_cell_0.5_μm_thick_by_direct_absorption_percent": 0.0}, "structure": {"cell": {"a": 6.46, "b": 6.364, "c": 8.215, "alpha": 81.78, "beta": 104.48, "gamma": 98.45}, "sites": [["Cs", "1a", 0, 0, 0], ["Pa", "1f", 0.5, 0, 0.5], ["H", "2i", 0.1629, 0.589, 0.7302], ["Cl", "2i", 0.2207, 0.5487, 0.8931], ["Cl", "2i", 0.3239, 0.3175, 0.3268], ["Cl", "2i", 0.1293, 0.7758, 0.4516], ["Cl", "2i", 0.5509, 0.8893, 0.2273]], "relaxed_in": "r²SCAN+rVV10", "starting_structure": "a calculated one from the Alexandria database"}, "ground_state": {"method": "r²SCAN+rVV10", "program": "dft", "energy_above_hull_meV_per_atom": 8, "magnetic_order": "none"}, "notes_on_the_results": {"notes": ["Every transition is moved up by 1.34 eV, which makes the least direct gap 4.26 eV, as in HSE06. That is also its band gap, to within 0.02 eV.", "The transition across r²SCAN+rVV10's least direct gap, at a point near k = (0.13, 0.41, 0.45), is forbidden or nearly so: its Kane energy 2|p|²/m is under 0.01 eV. The first transition at that point whose mean Kane energy is 1 eV or more lies 2.70 eV higher.", "The polarisations' onsets lie close together: their spread, from where one reaches 1 per μm to where all do, is 0.06 eV.", "Up to 11 eV, the mean ε₂, smoothed by 0.1 eV, has 5 peaks, of which the lowest in energy and the most prominent are 2.1 at 4.8 eV, 1.9 at 5.2 eV, 3.3 at 7.4 eV and 3.2 at 8.1 eV.", "Spin–orbit coupling, which is left out, narrows the least direct gap by 0.18 eV, and may move the onsets by as much.", "The remaining notes are on the crystal's structure and ground state.", "The crystal's relaxation moved far from the starting structure.", "The crystal's strongest bonds, judged by their lengths, formed chains before its relaxation, and now form a three-dimensional network."]}, "run_times": {"this_property": ["HSE06 single point with band energies (12 atoms, 32 k-points, bands at 5 k-points): 2.7 min on 16 vCPUs (Intel Xeon).", "r²SCAN+rVV10 single point with independent-particle optics (12 atoms, 60 k-points, 110 bands, k·p interpolation between the k-points): 13 s on 16 vCPUs (AMD EPYC).", "r²SCAN+rVV10 single point with independent-particle optics (12 atoms, 60 k-points, 1 k-point for the optics, 38 empty bands): 11 s on 16 vCPUs (AMD EPYC).", "Together these used 49 vCPU-minutes."]}}